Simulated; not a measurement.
{"formula": "MoPd5Pt2", "space_group": "Pbam", "property": "relaxed structure and formation energy", "method": {"name": "r²SCAN", "program": "dft", "known_error": "On alloys and other crystals with few anions or none in our tests, it missed measured formation enthalpies by 0.05 eV per atom and volumes by 1.5% on average. Its competing phases and elements may have used any of our builds. Put on one zero, their energies agreed within 0.13 meV per atom in nine of ten, but about one magnetic run in fifty ended in another state."}, "notes": ["A learned potential took the relaxation's first steps, and DFT finished it. No distortion of lower symmetry was looked for, except any that an order of spins or orbitals brings, so the crystal may be unstable against one.", "The values with spin–orbit coupling rest on a further run, with no atom moved. All the others leave it out.", "The hull is built from a list of measured and predicted phases of these elements, in the same method. Most of those were relaxed by a learned potential and then loosely by DFT, which in a few left the potential's cell as it was.", "In our tests the cohesive energies of 22 transition metals missed by 0.4 eV per atom on average, and a compound carries its elements' errors in proportion.", "The states at the Fermi level are averaged over about 0.1 eV.", "A label such as Pd1 counts that element's sites, in the structure's order.", "The formation energy is relative to bcc Mo, fcc Pd (ferromagnetic in r²SCAN, unlike the real metal; the moments lower that metal by about 10 meV per Pd atom) and fcc Pt.", "Our list of phases has no other structure of this formula, so none was compared."], "values": {"formation_energy_eV_per_atom": -0.143, "energy_above_hull_meV_per_atom": 13, "cohesive_energy_eV_per_atom": 4.83, "band_gap_eV": 0.0, "states_at_fermi_level_per_eV_per_atom": 0.86, "unenhanced_sommerfeld_coefficient_mJ_per_K2_per_mol_of_atoms": 2.02, "density_g_per_cm3": 14.13, "volume_Å3_per_atom": 14.95, "magnetic_order": "none", "formation_energy_with_spin_orbit_eV_per_atom": -0.14, "band_gap_with_spin_orbit_eV": 0.0, "states_at_fermi_level_with_spin_orbit_per_eV_per_atom": 0.84, "dimensions_of_bonding": 3, "is_polar": false, "nearest_neighbours_Å": {"Pd–Pt": 2.7, "Mo–Pd": 2.71, "Mo–Pt": 2.71, "Pd–Pd": 2.73}, "neighbours": {"Mo": "4 Pt at 2.71 Å and 8 Pd (2 at 2.71, 4 at 2.76 and 2 at 2.78 Å) [cuboctahedron]", "Pd1": "6 Pd (4 at 2.75 and 2 at 2.82 Å), 4 Pt at 2.76 Å and 2 Mo at 2.78 Å [cuboctahedron]", "Pd2": "1 Mo at 2.71 Å, 7 Pd at 2.73 to 2.82 Å and 4 Pt (2 at 2.75 and 2 at 2.84 Å) [cuboctahedron]", "Pd3": "4 Pt at 2.70 to 2.83 Å, 6 Pd (2 at 2.73, 2 at 2.75 and 2 at 2.80 Å) and 2 Mo at 2.76 Å [cuboctahedron]", "Pt": "10 Pd at 2.70 to 2.84 Å and 2 Mo at 2.71 Å [cuboctahedron]"}, "shortest_distances_of_other_pairs_Å": {"Pt–Pt": 3.76, "Mo–Mo": 3.89}, "lowest_mixture_of_other_formulas": [{"formula": "MoPd6Pt2", "space_group": "C2/m", "share_of_atoms": 0.938, "formation_energy_eV_per_atom": -0.141, "structure_is_by_analogy": true}, {"formula": "MoPt2", "space_group": "Immm", "share_of_atoms": 0.062, "formation_energy_eV_per_atom": -0.387, "structure_is_from": "the Materials Project"}], "energy_above_that_mixture_meV_per_atom": 13}, "structure": {"cell": {"a": 5.558, "b": 11.063, "c": 3.891}, "sites": [["Mo", "2a", 0, 0, 0], ["Pd", "2c", 0, 0.5, 0], ["Pd", "4g", 0.003, 0.2451, 0], ["Pd", "4h", 0.2482, 0.6245, 0.5], ["Pt", "4h", 0.2412, 0.8807, 0.5]], "relaxed_in": "r²SCAN", "before_relaxation": {"source": "a calculated one from the Alexandria database", "space_group": "Pbam", "cell": {"a": 5.608, "b": 11.167, "c": 3.924}, "sites": [["Mo", "2a", 0, 0, 0], ["Pd", "2c", 0, 0.5, 0], ["Pd", "4g", 0.0023, 0.2447, 0], ["Pd", "4h", 0.2488, 0.6244, 0.5], ["Pt", "4h", 0.2421, 0.8805, 0.5]]}}, "notes_on_the_results": {"notes": ["No lower state came from starting with parallel or opposed spins. The first, coarse run had moments, which died in the relaxation."]}, "run_times": {"relaxation_and_ground_state": ["The learned potential PET-MAD, first guess at the structure, which DFT may not use (16 atoms): 10 s on 4 vCPUs (AMD EPYC).", "r²SCAN single point, 5 runs (16 atoms): from 17 s (32 k-points, spin-polarised) to 36 s (192 k-points, light settings) on 4 vCPUs, summing to 2.4 min.", "r²SCAN single point, 18 runs: from 9 s (16 atoms, 140 k-points, spin-polarised, light settings) to 77 s (32 atoms, 96 k-points, spin-polarised, light settings) on 16 vCPUs, summing to 7.1 min.", "r²SCAN relaxation, 2 runs (16 atoms, 180 k-points, spin-polarised, 5 steps): 75 to 77 s each on 16 vCPUs (Intel Xeon).", "r²SCAN single point with band energies (16 atoms, 180 k-points, bands at 183 k-points): 17 s on 16 vCPUs (AMD EPYC).", "r²SCAN single point with density of states (16 atoms, 108 k-points, 864-point k-mesh for the density of states): 14 s on 16 vCPUs (AMD EPYC).", "r²SCAN+SOC single point with density of states (16 atoms, 108 k-points, 864-point k-mesh for the density of states): 49 s on 16 vCPUs (AMD EPYC).", "Together these used 3.1 vCPU-hours."]}}